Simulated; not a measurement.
{"formula": "Ag2BeSnS4", "space_group": "I-4", "property": "point defect", "of": {"defect": "interstitial H"}, "method": {"name": "HSE06 supercell at one k-point, with the atoms held where r²SCAN left them after a search in PBEsol, and corrected for its size", "program": "VASP 6.6.1, with our DFT code for the band gap and the permittivities, and pydefect 0.10.1 for the correction"}, "notes": ["Charges from +1 to −1 were calculated, in a supercell of 48 atoms whose images lie 10.4 Å apart. There, at one mean-value k-point, away from Γ, VASP relaxed eleven defect structures with PBEsol, and then, with r²SCAN, the best at each charge that the defect held. A relaxation stops, often at its first step in the second functional, once it is predicted to gain under 4 meV more in the first or 8 meV in the second, and that gain is counted. One that runs out of steps may have up to 50 meV left. The size correction (after Kumagai and Oba) uses a static permittivity of 9.5 to 9.7 by axis.", "VASP then ran HSE06 on four of the defect's structures and on the perfect cell, with the atoms held. Those are the states that were stable in r²SCAN or might become so, and the hybrid hasn't tested any other charge. The valence-band top is the perfect cell's highest level, moved by r²SCAN's step from its k-point to the true top, and the gap of 2.1 eV is HSE06's by our DFT code. These values leave out spin–orbit coupling, which hardly changes the ground state's gap.", "Only its likeliest places were calculated, so a lower one may have been missed. Only the nearest neighbours are listed, so longer bonds may be left out.", "The remaining notes are on the crystal's structure and ground state.", "r²SCAN puts Cu's and Ag's filled d levels too high, so such a compound's gap is typically 0.6 to 1.1 eV too narrow, and can close."], "caution": "Some of these results are doubtful; see the notes after them.", "values": {"host_band_gap_eV": 2.08, "stable_charges": null, "transition_levels": [{"charges": "+1/-1", "above_valence_band_eV": null, "below_conduction_band_eV": null}]}, "structure": {"cell": {"a": 5.734, "c": 10.32}, "sites": [["Ag", "2a", 0, 0, 0], ["Ag", "2c", 0, 0.5, 0.25], ["Be", "2b", 0, 0, 0.5], ["Sn", "2d", 0, 0.5, 0.75], ["S", "8g", 0.2079, 0.2273, 0.6133]], "relaxed_in": "r²SCAN", "starting_structure": "a calculated one from the Alexandria database"}, "ground_state": {"method": "r²SCAN", "program": "our DFT code", "energy_above_hull_meV_per_atom": 2, "magnetic_order": "none"}, "notes_on_the_results": {"notes": ["As the Fermi level rises through the gap, the defect's charge seems to go from +1 to −1. (+1/−1) isn't settled: at a charge of 0, the study in r²SCAN, with self-interaction taken out, traps its electron, and the hybrid binds it less than that study does, and by under 0.6 eV if at all, on a structure from that study. Whatever that state's energy, the charges +1 and −1 cross 1.76 eV above the valence-band top and 0.31 eV below the conduction-band bottom, so the donor level is at least that deep. The charge of −1 may not be stable at all, since the state at a charge of 0 may lie lower.", "Counting from the valence-band top, the study from r²SCAN's energies, in the same gap, has (+1/0) at 1.65 eV; (0/−1) at 1.65 eV. That study's energy at a charge of 0 isn't plain r²SCAN's, whose self-interaction tends to spread a carrier. The trapped electron's energy is taken from its orbital, as calculated in the same structure without that carrier. Not all of that study's levels are settled.", "At a charge of +1, it has 1 S at 1.37 Å, and one Ag atom has moved 0.7 Å away from it. At a charge of −1, it has 1 Sn at 1.79 Å and 1 Ag at 2.24 Å.", "With self-interaction taken out, the study in r²SCAN traps an electron 0.42 eV from the conduction-band bottom, at a charge of 0. Methods can differ by half an eV or more on such a carrier, even on one structure.", "These further numbers aren't settled. A state at a charge of 0 isn't counted, since a carrier is bound less than in r²SCAN with its self-interaction taken out. If it is counted, then by HSE06's own states, at +1, 0 and −1, the metastable (+1/0) lies 0.11 eV below the conduction-band bottom."], "on_the_method": {"known_error": "This sort of defect wasn't checked systematically, but donors' levels deeper than 0.1 eV were 0.3 eV from measured ones on average, and anion vacancies' 0.5 eV."}}, "run_times": {"this_property": ["Our DFT code, r²SCAN single point (8 atoms, 4×4×4 k-mesh): 7 s on 4 vCPUs (AMD EPYC).", "Our DFT code, HSE06 single point with band energies (8 atoms, 5×5×5 k-mesh, bands at 3 k-points): 65 s on 16 vCPUs (AMD EPYC).", "Our DFT code, r²SCAN single point with band energies (8 atoms, 5×5×5 k-mesh, bands at 4 k-points): 8 s on 4 vCPUs (AMD EPYC).", "Our DFT code, r²SCAN DFPT Γ-point phonons, permittivity and Born charges with their ground state (8 atoms, 128 k-points, further k-points of its own for the field's response): 47 s on 16 vCPUs (AMD EPYC).", "pydefect, finite-size charge corrections, 17 runs: 2 to 3 s each on 4 vCPUs (AMD EPYC), summing to 40 s.", "Its runs, timed or not, include those on the perfect crystal, and the semilocal search for the defect's structures."]}}